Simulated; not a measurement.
{"material": "amorphous SiO₂/largely crystalline HfO₂ with an oxide layer of 50% Li and 50% Ta", "family": "dipole layers between amorphous silica and largely crystalline hafnia", "design": {"dopant": "Li", "codopant": "Ta", "share": 50}, "added_cations_1e14_per_cm2": {"Li": 3.63, "Ta": 3.63}, "method": "Learned potentials made this structure. NEP89 quenched the two films, and PET-MAD relaxed them, and then, with every mass set to 25 u, melted the middle of the stack at 5000 K, held it at 3200 K for 4.5 ps, cooled it to 1400 K in 9 ps and then to 100 K, and relaxed it. r²SCAN at 500 eV (PAW, Γ point, dipole correction) then relaxed it for up to 12 steps, towards 0.12 eV/Å. Atoms tagged 0 stayed where the potentials put them, and those tagged 2 moved as one body. The undoped stacks' and crystalline oxides' values were calculated beforehand in the DFT code, with the same PAW files. A threshold shift is the vacuum step of a blank, which is the same stack with a layer of HfO₂, less this stack's.", "check_against_measurements": "This method missed its check: for six elements, differences between mean shifts were 0.32 V off, where 0.25 was allowed and predicting no change gives 0.44. That supports a large change's direction, and not its size. The other quantities are unchecked. No measured shift was compared for Li.", "limits": "There is no silicon channel, gate metal or fixed charge, and the layer was put at the interface by hand. The potentials have no explicit long-range electrostatics. PET-MAD's energies favour large dipoles more than r²SCAN's do, so it probably exaggerates differences between layers. The slab's free faces can set its gap. The melt's height is fixed by an assumed volume for each oxide, which the added thickness mostly repeats.", "note": "This is one small glass. Its step scatters from glass to glass by 0.6 to 1.2 V, depending on the layer, so only the mean of many is a prediction. A state's shares are as the DFT code divides it among the atoms, and another division would give other shares.", "zero_of_the_shifts": "The blank only adds HfO₂ to HfO₂, which should shift nothing, yet its vacuum step lies 0.26 ± 0.05 V from that of the stack with no layer, for an unknown cause. So the zero of these shifts is unsure by about that much, and those from the blank were mostly more negative than the measured ones.", "threshold_shift_of_all_cells_V": {"mean": -0.584, "standard_error": 0.069, "cells": 128, "mean_from_the_stack_with_no_layer": -0.319}, "r2SCAN": {"vacuum_step_hafnia_less_silica_eV": -1.495, "slab_gap_eV": 3.611, "highest_filled_state_shares": {"O": 0.93, "Si": 0.05, "Hf": 0.0, "Ta": 0.0, "Li": 0.02}, "lowest_empty_state_shares": {"O": 0.37, "Si": 0.0, "Hf": 0.33, "Ta": 0.3, "Li": 0.0}, "threshold_shift_V": 0.266, "largest_force_left_eV_per_angstrom": 0.068, "dopants": {"Li": {"effective_coordination_number": 3.06, "oxygen_bond_angstrom": 1.962, "share_of_its_oxygens_on_Si": 0.31, "share_of_its_oxygens_on_Hf": 0.77}, "Ta": {"effective_coordination_number": 4.67, "oxygen_bond_angstrom": 1.933, "share_of_its_oxygens_on_Si": 0.14, "share_of_its_oxygens_on_Hf": 0.86}}, "Si_O_Si_bridges": 44, "oxygens_on_one_Si": 8, "O_O_bonds": 0}, "structure_from_the_learned_potentials": {"cell_angstrom": [10.5, 10.5, 29.0], "elements": "O Si O O Si Si O O O O O Si O Si O Si O O Si O O O O Si Si O Si O Si O Si O O O Si Si O O Si O O O Si O Si O Si Si Si O O O Si Si O O O Si O O O O O O O Si O O O O O O O O O Hf Hf O O O O O O O O Hf O O O O O O O Hf O O O O O O Hf Hf O O O O Hf O Hf Hf O O O Hf Hf O O O O Hf O O O Hf O Hf O O O Hf Hf Hf O Hf O Hf O Hf Hf Hf Hf O O Hf O O O O Ta Li O Ta Ta O Li Ta Li O O O O O O Li", "tags": "10000011001001100010110110111100101010111001000100110000111000100000101021221112222212211222121221111221111112211112122111212222222222111122111111111111111111111111", "positions_angstrom": [[8.501, 9.367, 9.89], [5.124, 1.172, 6.476], [5.323, 3.706, 8.814], [8.865, 1.651, 6.178], [7.66, 2.62, 6.697], [10.136, 1.412, 7.149], [7.792, 1.795, 13.019], [3.784, 0.588, 10.615], [8.237, 4.099, 6.445], [4.528, 6.225, 8.82], [10.242, 8.518, 12.27], [8.641, 9.618, 8.305], [7.549, 8.554, 5.454], [3.796, 1.242, 12.115], [2.968, 2.638, 12.155], [0.167, 6.698, 8.84], [8.772, 8.165, 7.603], [3.753, 8.69, 9.281], [2.9, 10.012, 9.753], [9.89, 0.076, 8.027], [9.671, 4.116, 10.401], [5.28, 1.594, 12.701], [0.75, 8.021, 8.043], [9.081, 7.446, 12.682], [1.29, 9.056, 12.533], [2.434, 0.303, 8.339], [7.251, 8.876, 10.836], [7.801, 7.705, 11.756], [2.234, 3.607, 11.087], [3.327, 4.389, 10.211], [5.025, 7.752, 8.864], [9.002, 6.321, 5.635], [6.42, 1.929, 10.523], [10.246, 2.674, 8.177], [8.547, 2.036, 14.452], [6.013, 2.256, 9.01], [9.22, 0.665, 15.015], [3.163, 4.462, 7.416], [10.207, 2.643, 9.842], [2.532, 7.57, 16.301], [6.817, 10.15, 11.716], [3.552, 1.296, 6.095], [1.809, 5.321, 7.114], [0.396, 6.028, 14.85], [9.44, 5.14, 6.663], [1.423, 5.681, 8.667], [2.34, 0.419, 6.73], [10.365, 5.282, 11.249], [8.935, 7.883, 5.995], [7.305, 10.165, 7.581], [1.756, 9.536, 10.955], [1.3, 4.75, 11.816], [4.047, 4.688, 8.808], [1.264, 8.144, 6.494], [5.156, 1.198, 8.113], [0.493, 4.634, 6.394], [6.144, 8.148, 9.944], [6.687, 1.257, 11.973], [9.493, 1.44, 10.526], [9.471, 5.82, 8.141], [0.996, 1.225, 6.324], [10.416, 8.448, 5.591], [9.464, 5.844, 12.478], [2.024, 6.709, 6.248], [6.22, 2.295, 5.985], [6.49, 9.203, 6.533], [7.465, 2.416, 8.302], [5.609, 8.139, 7.388], [10.435, 6.711, 10.413], [2.268, 9.375, 6.207], [1.326, 2.672, 10.164], [5.518, 10.246, 5.798], [4.278, 5.041, 23.496], [3.144, 1.732, 19.099], [6.763, 10.29, 21.729], [8.238, 3.29, 23.115], [9.466, 6.698, 19.44], [5.234, 8.475, 19.895], [2.114, 7.864, 13.278], [1.513, 3.287, 21.73], [4.28, 8.539, 23.493], [6.76, 3.291, 21.733], [9.485, 3.298, 21.528], [4.281, 1.54, 23.493], [0.934, 10.278, 13.569], [5.648, 5.041, 22.023], [4.238, 10.292, 21.536], [6.053, 5.098, 16.116], [7.651, 7.682, 16.817], [1.513, 6.786, 21.732], [1.838, 1.535, 23.543], [9.533, 1.542, 23.482], [0.219, 3.426, 17.749], [0.399, 5.037, 22.015], [8.272, 5.164, 18.801], [7.092, 8.541, 23.544], [1.837, 5.034, 23.545], [10.382, 1.516, 19.843], [3.744, 4.796, 18.138], [5.531, 1.556, 19.961], [3.98, 0.674, 15.08], [0.402, 8.536, 22.012], [4.234, 6.792, 21.537], [8.158, 8.328, 19.554], [5.311, 10.314, 18.033], [10.459, 7.016, 17.744], [7.482, 4.253, 17.123], [5.218, 7.215, 17.751], [6.706, 1.254, 17.154], [0.403, 1.536, 22.012], [7.093, 1.539, 23.543], [0.294, 10.334, 17.734], [8.039, 2.596, 18.294], [9.582, 3.389, 19.345], [4.514, 3.273, 19.327], [1.838, 8.538, 23.543], [4.007, 5.89, 14.666], [6.762, 6.79, 21.733], [1.515, 10.287, 21.727], [0.354, 3.904, 15.834], [5.567, 2.942, 17.602], [2.462, 10.282, 16.029], [9.531, 5.042, 23.489], [9.399, 7.161, 15.938], [9.533, 8.538, 23.484], [8.239, 6.788, 23.116], [4.233, 3.295, 21.538], [9.485, 6.791, 21.528], [7.091, 5.04, 23.546], [2.983, 3.286, 23.122], [8.239, 10.288, 23.113], [5.65, 1.539, 22.022], [9.488, 10.29, 21.528], [2.985, 10.286, 23.119], [0.223, 8.565, 19.797], [4.166, 4.36, 16.14], [8.978, 5.056, 16.083], [6.683, 8.656, 18.272], [2.985, 6.786, 23.122], [5.651, 8.54, 22.021], [1.436, 8.504, 17.766], [5.378, 5.07, 19.955], [0.114, 5.079, 19.968], [9.54, 10.178, 19.313], [3.376, 0.172, 13.237], [0.183, 8.728, 15.834], [5.839, 0.329, 15.61], [9.611, 3.241, 14.262], [4.284, 6.637, 19.254], [8.896, 4.951, 14.026], [7.554, 2.543, 15.698], [0.577, 0.13, 15.418], [2.273, 6.596, 14.801], [7.906, 10.383, 18.06], [1.289, 1.587, 18.225], [4.115, 0.093, 19.483], [9.996, 10.293, 10.834], [2.174, 4.715, 15.772], [0.988, 1.96, 15.69], [3.945, 2.57, 15.374], [2.691, 9.645, 18.905], [8.551, 7.488, 14.177], [2.57, 7.117, 18.995], [5.974, 6.914, 15.925]]}, "structure_after_r2SCAN": {"cell_angstrom": [10.5, 10.5, 29.0], "elements": "O Si O O Si Si O O O O O Si O Si O Si O O Si O O O O Si Si O Si O Si O Si O O O Si Si O O Si O O O Si O Si O Si Si Si O O O Si Si O O O Si O O O O O O O Si O O O O O O O O O Hf Hf O O O O O O O O Hf O O O O O O O Hf O O O O O O Hf Hf O O O O Hf O Hf Hf O O O Hf Hf O O O O Hf O O O Hf O Hf O O O Hf Hf Hf O Hf O Hf O Hf Hf Hf Hf O O Hf O O O O Ta Li O Ta Ta O Li Ta Li O O O O O O Li", "tags": "10000011001001100010110110111100101010111001000100110000111000100000101021221112222212211222121221111221111112211112122111212222222222111122111111111111111111111111", "positions_angstrom": [[8.497, 9.376, 9.89], [5.124, 1.172, 6.476], [5.323, 3.706, 8.814], [8.865, 1.651, 6.178], [7.66, 2.62, 6.697], [10.136, 1.412, 7.149], [7.824, 1.791, 12.913], [3.754, 0.57, 10.642], [8.237, 4.099, 6.445], [4.528, 6.225, 8.82], [10.213, 8.495, 12.254], [8.641, 9.618, 8.305], [7.549, 8.554, 5.454], [3.797, 1.243, 12.135], [2.955, 2.632, 12.174], [0.167, 6.698, 8.84], [8.772, 8.165, 7.603], [3.753, 8.69, 9.281], [2.89, 10.008, 9.741], [9.89, 0.076, 8.027], [9.678, 4.112, 10.385], [5.293, 1.619, 12.659], [0.75, 8.021, 8.043], [9.054, 7.417, 12.642], [1.266, 9.04, 12.439], [2.434, 0.303, 8.339], [7.249, 8.863, 10.822], [7.795, 7.655, 11.69], [2.235, 3.596, 11.089], [3.329, 4.375, 10.211], [5.025, 7.752, 8.864], [9.002, 6.321, 5.635], [6.424, 1.881, 10.494], [10.246, 2.674, 8.177], [8.583, 2.073, 14.316], [6.013, 2.256, 9.01], [9.239, 0.715, 14.928], [3.163, 4.462, 7.416], [10.213, 2.637, 9.838], [2.608, 7.544, 16.087], [6.798, 10.112, 11.727], [3.552, 1.296, 6.095], [1.809, 5.321, 7.114], [0.484, 6.048, 14.715], [9.44, 5.14, 6.663], [1.423, 5.681, 8.667], [2.34, 0.419, 6.73], [10.367, 5.271, 11.241], [8.935, 7.883, 5.995], [7.305, 10.165, 7.581], [1.699, 9.536, 10.874], [1.304, 4.748, 11.815], [4.047, 4.688, 8.808], [1.264, 8.144, 6.494], [5.156, 1.198, 8.113], [0.493, 4.634, 6.394], [6.138, 8.156, 9.932], [6.684, 1.227, 11.94], [9.492, 1.438, 10.515], [9.471, 5.82, 8.141], [0.996, 1.225, 6.324], [10.416, 8.448, 5.591], [9.442, 5.817, 12.458], [2.024, 6.709, 6.248], [6.22, 2.295, 5.985], [6.49, 9.203, 6.533], [7.465, 2.416, 8.302], [5.609, 8.139, 7.388], [10.445, 6.704, 10.413], [2.268, 9.375, 6.207], [1.328, 2.665, 10.166], [5.518, 10.246, 5.798], [4.324, 5.201, 23.269], [3.176, 1.901, 18.854], [6.809, 10.45, 21.502], [8.284, 3.45, 22.888], [9.507, 6.85, 19.218], [5.308, 8.605, 19.66], [2.156, 7.859, 13.095], [1.559, 3.447, 21.503], [4.326, 8.699, 23.266], [6.806, 3.451, 21.506], [9.531, 3.459, 21.301], [4.327, 1.7, 23.266], [0.957, 10.302, 13.435], [5.694, 5.201, 21.796], [4.284, 10.452, 21.309], [6.151, 5.186, 15.875], [7.806, 7.673, 16.778], [1.559, 6.947, 21.505], [1.884, 1.695, 23.316], [9.579, 1.702, 23.255], [0.376, 3.557, 17.546], [0.445, 5.198, 21.788], [8.339, 5.272, 18.629], [7.138, 8.702, 23.317], [1.884, 5.195, 23.318], [10.467, 1.649, 19.619], [3.815, 4.908, 17.858], [5.567, 1.718, 19.736], [4.064, 0.59, 15.11], [0.448, 8.696, 21.785], [4.28, 6.952, 21.31], [8.2, 8.49, 19.388], [5.296, 10.474, 17.811], [10.583, 7.11, 17.575], [7.534, 4.367, 16.976], [5.287, 7.376, 17.498], [6.766, 1.37, 16.96], [0.449, 1.696, 21.785], [7.139, 1.699, 23.316], [0.288, 10.43, 17.468], [8.18, 2.695, 18.053], [9.698, 3.528, 19.115], [4.542, 3.436, 19.107], [1.884, 8.698, 23.316], [4.115, 5.898, 14.428], [6.808, 6.95, 21.506], [1.561, 10.448, 21.5], [0.445, 3.95, 15.612], [5.688, 3.107, 17.444], [2.467, 10.208, 15.992], [9.577, 5.203, 23.262], [9.514, 7.166, 15.798], [9.579, 8.699, 23.257], [8.285, 6.948, 22.889], [4.279, 3.456, 21.311], [9.532, 6.951, 21.3], [7.137, 5.2, 23.319], [3.03, 3.446, 22.895], [8.285, 10.449, 22.886], [5.696, 1.7, 21.794], [9.535, 10.451, 21.3], [3.031, 10.446, 22.892], [0.271, 8.719, 19.586], [4.288, 4.384, 15.92], [9.064, 5.066, 15.915], [6.763, 8.793, 18.065], [3.031, 6.946, 22.895], [5.697, 8.701, 21.794], [1.559, 8.617, 17.506], [5.415, 5.233, 19.72], [0.176, 5.243, 19.748], [9.604, 10.315, 19.097], [3.426, 0.175, 13.276], [0.24, 8.754, 15.627], [5.99, 0.291, 15.457], [9.668, 3.251, 14.093], [4.376, 6.814, 19.021], [8.722, 4.89, 13.945], [7.565, 2.644, 15.494], [0.585, 0.177, 15.288], [2.375, 6.572, 14.583], [7.937, 10.512, 17.874], [1.348, 1.77, 17.876], [4.125, 0.274, 19.268], [10.015, 10.299, 10.8], [2.303, 4.655, 15.435], [1.081, 1.978, 15.55], [4.079, 2.482, 15.378], [2.714, 9.779, 18.742], [8.487, 7.476, 14.123], [2.655, 7.247, 18.764], [6.124, 7.003, 15.717]]}, "run_times": ["melt and quench of 2 cells with the learned potential PET-MAD, 64 runs (164 atoms): 1,994 to 6,087 s each on 4 vCPUs (AMD EPYC, Intel Xeon).", "r²SCAN relaxation, 128 runs (164 atoms): 133 to 857 s each on 16 vCPUs (AMD EPYC, Intel Xeon).", "HSE06 single point, 4 runs (164 atoms): 592 to 781 s each on 16 vCPUs (AMD EPYC, Intel Xeon)."]}